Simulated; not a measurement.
{"formula": "Na2Hg(SO4)2", "space_group": "C2/c", "property": "refractive index and optical absorption", "method": {"name": "r²SCAN by independent particles, moved to HSE06's gap, without excitons, local fields, phonons or spin–orbit coupling", "program": "dft", "known_error": "In our tests on 54 crystals with direct gaps over 1.2 eV, it missed the refractive index measured below the gap by 3% on average, while Abbe numbers were about a quarter too high, and absorption near the edge was often only half the measured."}, "notes": ["If p, d or f levels of Hg form a band edge, spin–orbit coupling mixes them, which can brighten a weak or forbidden transition, though not one that parity forbids, and can shrink the spread between polarisations.", "The remaining notes are on the crystal's structure and ground state.", "The gap in r²SCAN is typically 20 to 30% too narrow, by our tests."], "structure": {"cell": {"a": 10.006, "b": 8.318, "c": 8.688, "beta": 112.84}, "sites": [["Na", "8f", 0.1368, 0.0607, 0.4422], ["Hg", "4e", 0, 0.5613, 0.25], ["S", "8f", 0.1957, 0.2834, 0.1956], ["O", "8f", 0.123, 0.1276, 0.139], ["O", "8f", 0.1522, 0.4053, 0.0622], ["O", "8f", 0.1433, 0.2321, 0.7333], ["O", "8f", 0.1567, 0.3417, 0.3368]], "relaxed_in": "r²SCAN", "starting_structure": "a guess, made by putting other elements into another crystal's structure, and relaxing or resizing it with learned potentials"}, "values": {"refractive_index_at_long_wavelengths": 1.65, "electronic_permittivity": 2.74, "refractive_index_at_589_nm": 1.67, "refractive_index_at_589_nm_by_polarisation": {"at 8° from c": 1.64, "nearly perpendicular to the bc plane": 1.69, "along b": 1.69}, "birefringence_at_long_wavelengths": 0.046, "birefringence_at_589_nm": 0.05, "abbe_number": 50, "onset_of_direct_absorption_at_1_per_μm_eV": 4.94, "onset_above_band_gap_eV": 0.69, "onset_of_direct_absorption_at_10_per_μm_eV": 5.51, "direct_absorption_at_589_nm_per_μm": 0, "efficiency_of_an_ideal_solar_cell_0.5_μm_thick_by_direct_absorption_percent": 0.0}, "ground_state": {"method": "r²SCAN", "program": "dft", "energy_above_hull_meV_per_atom": 0, "magnetic_order": "none"}, "notes_on_the_results": {"notes": ["Every transition is moved up by 1.26 eV, which makes the least direct gap 4.72 eV, as in HSE06. The band gap in HSE06 is 4.25 eV, and without phonons nothing is absorbed between the two.", "The transition across r²SCAN's least direct gap, at Γ, is weak: its Kane energy 2|p|²/m is 0.05 eV, as a mean over polarisations. The first transition at that point whose mean Kane energy is 1 eV or more lies 1.69 eV higher.", "Some polarisation reaches 1 per μm at 4.89 eV, and at 5.08 eV all of them do, a spread of 0.19 eV. The first polarisation lies nearly perpendicular to the bc plane and the last along b, 90° apart.", "Up to 12 eV, the mean ε₂, smoothed by 0.1 eV, has peaks of 1.0 at 5.8 eV, 1.1 at 8.3 eV and 3.6 at 11.6 eV.", "The onsets share the error of HSE06's gap. In our tests on crystals other than halides to which it gave 4 to 6 eV, HSE06 missed 14 measured band gaps by 0.4 eV on average, nearly always too narrow, and 28 edges of absorption by as much, either way."]}, "run_times": {"this_property": ["HSE06 single point with band energies (26 atoms, 18 k-points, bands at 5 k-points): 30 s on 16 vCPUs (Intel Xeon).", "r²SCAN single point with independent-particle optics (26 atoms, 60 k-points, 30-point k-mesh for the optics, 172 bands, k·p interpolation between the k-points): 2.2 min on 4 vCPUs (Intel Xeon).", "r²SCAN single point with independent-particle optics (26 atoms, 60 k-points, 1 k-point for the optics, 40 empty bands): 13 s on 16 vCPUs (Intel Xeon).", "Together these used 20 vCPU-minutes."]}}